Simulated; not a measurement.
{"formula": "Na6AgBr8", "space_group": "Fm-3m", "property": "band gap", "method": {"name": "HSE06, without phonons or spin–orbit coupling", "program": "The DFT code, with its own PAW data", "known_error": "We have no test on such magnets, and in our tests on 44 magnetic insulators of 3d metals HSE06 missed the measured gap by 0.7 eV on average."}, "notes": ["The remaining notes are on the crystal's structure and ground state.", "Without a U, r²SCAN+rVV10 can turn an insulating oxide or halide with moments into a metal.", "r²SCAN+rVV10 can give a metal moments that are too large, or that the real one lacks, and can choose the wrong order."], "caution": "The crystal's structure or ground state is in some doubt; see the notes after the results.", "values": {"band_gap_eV": 0.34, "gap_type": null, "least_direct_gap_eV": null, "sizes_of_the_largest_moments_within_atomic_spheres_μB": {"Ag": 0.3, "Br": 0.11}}, "structure": {"cell": {"a": 11.696}, "sites": [["Na", "24d", 0, 0.25, 0.25], ["Ag", "4a", 0, 0, 0], ["Br", "8c", 0.25, 0.25, 0.25], ["Br", "24e", 0.2378, 0, 0]], "relaxed_in": "r²SCAN+rVV10", "starting_structure": "a calculated one from the Alexandria database"}, "ground_state": {"method": "r²SCAN+rVV10", "program": "dft", "energy_above_hull_meV_per_atom": 24, "band_gap_eV": 0.0, "magnetic_order": "ferromagnetic"}, "notes_on_the_results": {"notes": ["By itself the majority spin has a gap of 4.83 eV, and the minority spin one of 0.34.", "The band edges were sought over the whole zone, but the least direct gap wasn't.", "HSE06's state is the lowest that the DFT code found in a search among other orbitals, spin states and valences, in the ground state's cell and magnetic order.", "It lies 4.6 meV per atom below the state that HSE06 reaches without a search, which has no gap.", "Its orbitals appear to be complex ones, which carry currents even without spin–orbit coupling, since the DFT code gave up the symmetry between k and −k for them.", "Exact exchange can favour those in a structure that is held symmetric, whereas a distortion might favour real orbitals, with another gap.", "The search can miss a lower state, and doesn't try orders of the charges or orbitals that need a larger cell.", "The gap is from a k-mesh of 64 points, and is 1% wider on one of 216.", "The remaining notes are on the crystal's structure and ground state.", "The Ag ions lie on a symmetry axis and, by a rough count from the net moment, may have their d level partly filled. Uniform strains that split it led to no clearly lower state, but no run started from a Jahn–Teller distortion that alternates from ion to ion. So r²SCAN+rVV10 could have missed a gap that needs such a distortion, or an order of the orbitals or charges.", "The ground state's Fermi level lies about 0.2 eV below a gap of about 3.7 eV, with 1 hole between them for every 15 atoms."]}, "run_times": {"this_property": ["HSE06 single point (15 atoms, 4×4×4 k-mesh, spin-polarised): 60 s on 16 vCPUs (Intel Xeon).", "HSE06 search for a lower state of the electrons (15 atoms, 4×4×4 k-mesh, spin-polarised): 11 min on 16 vCPUs (Intel Xeon).", "HSE06 single point with a search for the band edges (15 atoms, 4×4×4 k-mesh, spin-polarised): 5.1 min on 16 vCPUs (Intel Xeon).", "HSE06 single point with a search for the band edges, on a denser k-mesh (15 atoms, 6×6×6 k-mesh, spin-polarised): 4.9 min on 16 vCPUs (Intel Xeon).", "Together these used 6.0 vCPU-hours."]}}